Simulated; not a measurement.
{"series": "dissociative adsorption, as the face changes (reaction: GeH₃SiH₃(g) → GeH₃* + SiH₃*; crystal: Si; cover of the other sites: H)", "what_changes": "the face", "about": "These values are gathered from the members' own records, and the series may have further members that aren't given here. A pair of members is compared in the methods that have both. The methods disagree on it if two put it in opposite orders, each by more than any stated margin, and it's otherwise too close to tell if one is within that margin. Signs are counted likewise. A percentage is null where the mean size is within the margin. Agreement between methods doesn't show that they're right.", "quantities": [{"quantity": "the barrier from the lowest earlier minimum on the surface to the saddle, in eV", "methods_and_checks": ["Plane-wave PAW DFT on slabs in VASP 6.6.1, with no zero-point terms. A learned potential proposed the structures, r²SCAN+rVV10 converged them, and any other method is a single point on those. This sort of step missed our check against measurements. Against 3 measured activation energies of hydrides' and HCl's sticking on Si(001) and Ge(001), with zero-point terms added and the lowest of our mechanisms for each, r²SCAN+rVV10 was off by 0.33 eV on average (98% of their mean size), and too low in each. On the same structures the error was 0.26 eV (77%) in HSE06-D3(BJ), 0.21 eV (62%) in rev-vdW-DF2, 0.19 eV (57%) in RPBE. An apparent activation energy of sticking is only a rough measure of the saddle's energy from the gas. These checks, and any counts of repeated searches, are from calculations in our DFT code, another code. On our DFT code's structures for 81 cases, VASP's barriers and energies differed from that code's by a mean 0.016 eV in r²SCAN+rVV10 (1.4% of their mean size), by 0.009 eV or less in HSE06-D3(BJ) and RPBE (under 1%), and by 0.031 eV in rev-vdW-DF2 (3%). In the 38 quickest of 64 cases that were repeated whole, r²SCAN+rVV10's values differed by a median 0.013 eV (1%). But three of those searches ended with another path or site, and had values up to fourfold, or 1.5 eV, apart. RPBE has no dispersion term, so can put a state that dispersion binds, as it does a large adsorbed molecule, far too high. The methods' agreement is therefore also counted without it. A value “on a cluster” is a hybrid's on the slab, corrected to the named method on a cluster that is cut from it, and so isn't independent of that hybrid's."], "members": [{"member": "(001)-2×1, at the two atoms of one dimer (bare Si and bare Si)", "note": "Its own record lists a doubt.", "r²SCAN+rVV10": 0.87, "HSE06-D3(BJ)": 0.93, "rev-vdW-DF2": 0.85, "RPBE": 0.73, "ωB97M-V on a cluster": 1.14}, {"member": "(110), at two bonded surface atoms (bare Si and bare Si)", "note": "Its own record lists a doubt.", "r²SCAN+rVV10": 0.68, "CCSD(T) on a cluster": 0.92, "HSE06-D3(BJ)": 0.7, "rev-vdW-DF2": 0.65, "RPBE": 0.7, "ωB97M-V on a cluster": 0.94}], "agreement": {"margin": 0.03, "all methods but RPBE and ωB97M-V on a cluster and CCSD(T) on a cluster": {"on_each_member's_sign": {"agree": 2, "disagree": 0}, "on_each_pair's_order": {"agree": 1, "disagree": 0}}, "all methods": {"on_each_member's_sign": {"agree": 2, "disagree": 0}, "on_each_pair's_order": {"agree": 0, "disagree": 0, "too_close_to_tell": 1}}, "HSE06-D3(BJ) against r²SCAN+rVV10": {"on_each_member's_sign": {"agree": 2, "disagree": 0}, "on_each_pair's_order": {"agree": 1, "disagree": 0}, "mean_difference": 0.04, "mean_absolute_difference_as_percent_of_the_mean_size": 5.2, "mean_absolute_difference_in_changes_between_members_as_percent_of_their_mean_size": 21.1}, "rev-vdW-DF2 against r²SCAN+rVV10": {"on_each_member's_sign": {"agree": 2, "disagree": 0}, "on_each_pair's_order": {"agree": 1, "disagree": 0}, "mean_difference": -0.025, "mean_absolute_difference_as_percent_of_the_mean_size": 3.2, "mean_absolute_difference_in_changes_between_members_as_percent_of_their_mean_size": 5.3}, "RPBE against r²SCAN+rVV10": {"on_each_member's_sign": {"agree": 2, "disagree": 0}, "on_each_pair's_order": {"agree": 0, "disagree": 0, "too_close_to_tell": 1}, "mean_difference": -0.06, "mean_absolute_difference_as_percent_of_the_mean_size": 10.3, "mean_absolute_difference_in_changes_between_members_as_percent_of_their_mean_size": 84.2}, "ωB97M-V on a cluster against r²SCAN+rVV10": {"on_each_member's_sign": {"agree": 2, "disagree": 0}, "on_each_pair's_order": {"agree": 1, "disagree": 0}, "mean_difference": 0.265, "mean_absolute_difference_as_percent_of_the_mean_size": 34.2, "mean_absolute_difference_in_changes_between_members_as_percent_of_their_mean_size": 5.3}}}, {"quantity": "the largest rise on the whole way from the reactants to the products, any desorption included, in eV", "methods_and_checks": ["Plane-wave PAW DFT on slabs in VASP 6.6.1, with no zero-point terms. A learned potential proposed the structures, r²SCAN+rVV10 converged them, and any other method is a single point on those. This sort of step missed our check against measurements. Against 3 measured activation energies of hydrides' and HCl's sticking on Si(001) and Ge(001), with zero-point terms added and the lowest of our mechanisms for each, r²SCAN+rVV10 was off by 0.33 eV on average (98% of their mean size), and too low in each. On the same structures the error was 0.26 eV (77%) in HSE06-D3(BJ), 0.21 eV (62%) in rev-vdW-DF2, 0.19 eV (57%) in RPBE. An apparent activation energy of sticking is only a rough measure of the saddle's energy from the gas. These checks, and any counts of repeated searches, are from calculations in our DFT code, another code. On our DFT code's structures for 81 cases, VASP's barriers and energies differed from that code's by a mean 0.016 eV in r²SCAN+rVV10 (1.4% of their mean size), by 0.009 eV or less in HSE06-D3(BJ) and RPBE (under 1%), and by 0.031 eV in rev-vdW-DF2 (3%). In the 38 quickest of 64 cases that were repeated whole, r²SCAN+rVV10's values differed by a median 0.013 eV (1%). But three of those searches ended with another path or site, and had values up to fourfold, or 1.5 eV, apart. RPBE has no dispersion term, so can put a state that dispersion binds, as it does a large adsorbed molecule, far too high. The methods' agreement is therefore also counted without it. A value “on a cluster” is a hybrid's on the slab, corrected to the named method on a cluster that is cut from it, and so isn't independent of that hybrid's."], "members": [{"member": "(001)-2×1, at the two atoms of one dimer (bare Si and bare Si)", "note": "Its own record lists a doubt.", "r²SCAN+rVV10": 0.87, "HSE06-D3(BJ)": 0.93, "rev-vdW-DF2": 0.85, "RPBE": 0.94, "ωB97M-V on a cluster": 1.14}, {"member": "(110), at two bonded surface atoms (bare Si and bare Si)", "note": "Its own record lists a doubt.", "r²SCAN+rVV10": 0.68, "CCSD(T) on a cluster": 0.92, "HSE06-D3(BJ)": 0.7, "rev-vdW-DF2": 0.65, "RPBE": 0.84, "ωB97M-V on a cluster": 0.94}], "agreement": {"margin": 0.03, "all methods but RPBE and ωB97M-V on a cluster and CCSD(T) on a cluster": {"on_each_member's_sign": {"agree": 2, "disagree": 0}, "on_each_pair's_order": {"agree": 1, "disagree": 0}}, "all methods": {"on_each_member's_sign": {"agree": 2, "disagree": 0}, "on_each_pair's_order": {"agree": 1, "disagree": 0}}, "HSE06-D3(BJ) against r²SCAN+rVV10": {"on_each_member's_sign": {"agree": 2, "disagree": 0}, "on_each_pair's_order": {"agree": 1, "disagree": 0}, "mean_difference": 0.04, "mean_absolute_difference_as_percent_of_the_mean_size": 5.2, "mean_absolute_difference_in_changes_between_members_as_percent_of_their_mean_size": 21.1}, "rev-vdW-DF2 against r²SCAN+rVV10": {"on_each_member's_sign": {"agree": 2, "disagree": 0}, "on_each_pair's_order": {"agree": 1, "disagree": 0}, "mean_difference": -0.025, "mean_absolute_difference_as_percent_of_the_mean_size": 3.2, "mean_absolute_difference_in_changes_between_members_as_percent_of_their_mean_size": 5.3}, "RPBE against r²SCAN+rVV10": {"on_each_member's_sign": {"agree": 2, "disagree": 0}, "on_each_pair's_order": {"agree": 1, "disagree": 0}, "mean_difference": 0.115, "mean_absolute_difference_as_percent_of_the_mean_size": 14.8, "mean_absolute_difference_in_changes_between_members_as_percent_of_their_mean_size": 47.4}, "ωB97M-V on a cluster against r²SCAN+rVV10": {"on_each_member's_sign": {"agree": 2, "disagree": 0}, "on_each_pair's_order": {"agree": 1, "disagree": 0}, "mean_difference": 0.265, "mean_absolute_difference_as_percent_of_the_mean_size": 34.2, "mean_absolute_difference_in_changes_between_members_as_percent_of_their_mean_size": 5.3}}}, {"quantity": "the saddle's energy from the gas, in eV", "methods_and_checks": ["Plane-wave PAW DFT on slabs in VASP 6.6.1, with no zero-point terms. A learned potential proposed the structures, r²SCAN+rVV10 converged them, and any other method is a single point on those. This sort of step missed our check against measurements. Against 3 measured activation energies of hydrides' and HCl's sticking on Si(001) and Ge(001), with zero-point terms added and the lowest of our mechanisms for each, r²SCAN+rVV10 was off by 0.33 eV on average (98% of their mean size), and too low in each. On the same structures the error was 0.26 eV (77%) in HSE06-D3(BJ), 0.21 eV (62%) in rev-vdW-DF2, 0.19 eV (57%) in RPBE. An apparent activation energy of sticking is only a rough measure of the saddle's energy from the gas. These checks, and any counts of repeated searches, are from calculations in our DFT code, another code. On our DFT code's structures for 81 cases, VASP's barriers and energies differed from that code's by a mean 0.016 eV in r²SCAN+rVV10 (1.4% of their mean size), by 0.009 eV or less in HSE06-D3(BJ) and RPBE (under 1%), and by 0.031 eV in rev-vdW-DF2 (3%). In the 38 quickest of 64 cases that were repeated whole, r²SCAN+rVV10's values differed by a median 0.013 eV (1%). But three of those searches ended with another path or site, and had values up to fourfold, or 1.5 eV, apart. RPBE has no dispersion term, so can put a state that dispersion binds, as it does a large adsorbed molecule, far too high. The methods' agreement is therefore also counted without it. A value “on a cluster” is a hybrid's on the slab, corrected to the named method on a cluster that is cut from it, and so isn't independent of that hybrid's."], "members": [{"member": "(001)-2×1, at the two atoms of one dimer (bare Si and bare Si)", "note": "Its own record lists a doubt.", "r²SCAN+rVV10": 0.33, "HSE06-D3(BJ)": 0.22, "rev-vdW-DF2": 0.29, "RPBE": 0.94, "ωB97M-V on a cluster": 0.52}, {"member": "(110), at two bonded surface atoms (bare Si and bare Si)", "note": "Its own record lists a doubt.", "r²SCAN+rVV10": 0.1, "CCSD(T) on a cluster": 0.37, "HSE06-D3(BJ)": 0.0, "rev-vdW-DF2": 0.1, "RPBE": 0.84, "ωB97M-V on a cluster": 0.32}], "agreement": {"margin": 0.03, "all methods but RPBE and ωB97M-V on a cluster and CCSD(T) on a cluster": {"on_each_member's_sign": {"agree": 1, "disagree": 0, "too_close_to_tell": 1}, "on_each_pair's_order": {"agree": 1, "disagree": 0}}, "all methods": {"on_each_member's_sign": {"agree": 1, "disagree": 0, "too_close_to_tell": 1}, "on_each_pair's_order": {"agree": 1, "disagree": 0}}, "HSE06-D3(BJ) against r²SCAN+rVV10": {"on_each_member's_sign": {"agree": 1, "disagree": 0, "too_close_to_tell": 1}, "on_each_pair's_order": {"agree": 1, "disagree": 0}, "mean_difference": -0.105, "mean_absolute_difference_as_percent_of_the_mean_size": 48.8, "mean_absolute_difference_in_changes_between_members_as_percent_of_their_mean_size": 4.3}, "rev-vdW-DF2 against r²SCAN+rVV10": {"on_each_member's_sign": {"agree": 2, "disagree": 0}, "on_each_pair's_order": {"agree": 1, "disagree": 0}, "mean_difference": -0.02, "mean_absolute_difference_as_percent_of_the_mean_size": 9.3, "mean_absolute_difference_in_changes_between_members_as_percent_of_their_mean_size": 17.4}, "RPBE against r²SCAN+rVV10": {"on_each_member's_sign": {"agree": 2, "disagree": 0}, "on_each_pair's_order": {"agree": 1, "disagree": 0}, "mean_difference": 0.675, "mean_absolute_difference_as_percent_of_the_mean_size": 314.0, "mean_absolute_difference_in_changes_between_members_as_percent_of_their_mean_size": 56.5}, "ωB97M-V on a cluster against r²SCAN+rVV10": {"on_each_member's_sign": {"agree": 2, "disagree": 0}, "on_each_pair's_order": {"agree": 1, "disagree": 0}, "mean_difference": 0.205, "mean_absolute_difference_as_percent_of_the_mean_size": 95.3, "mean_absolute_difference_in_changes_between_members_as_percent_of_their_mean_size": 13.0}}}, {"quantity": "the adsorption energy, in eV", "methods_and_checks": ["Plane-wave PAW DFT on slabs in VASP 6.6.1, with no zero-point terms. A learned potential proposed the structures, r²SCAN+rVV10 converged them, and any other method is a single point on those. This sort of step missed our check against measurements. Against 3 measured activation energies of hydrides' and HCl's sticking on Si(001) and Ge(001), with zero-point terms added and the lowest of our mechanisms for each, r²SCAN+rVV10 was off by 0.33 eV on average (98% of their mean size), and too low in each. On the same structures the error was 0.26 eV (77%) in HSE06-D3(BJ), 0.21 eV (62%) in rev-vdW-DF2, 0.19 eV (57%) in RPBE. An apparent activation energy of sticking is only a rough measure of the saddle's energy from the gas. These checks, and any counts of repeated searches, are from calculations in our DFT code, another code. On our DFT code's structures for 81 cases, VASP's barriers and energies differed from that code's by a mean 0.016 eV in r²SCAN+rVV10 (1.4% of their mean size), by 0.009 eV or less in HSE06-D3(BJ) and RPBE (under 1%), and by 0.031 eV in rev-vdW-DF2 (3%). In the 38 quickest of 64 cases that were repeated whole, r²SCAN+rVV10's values differed by a median 0.013 eV (1%). But three of those searches ended with another path or site, and had values up to fourfold, or 1.5 eV, apart. RPBE has no dispersion term, so can put a state that dispersion binds, as it does a large adsorbed molecule, far too high. The methods' agreement is therefore also counted without it. A value “on a cluster” is a hybrid's on the slab, corrected to the named method on a cluster that is cut from it, and so isn't independent of that hybrid's."], "members": [{"member": "(001)-2×1, at the two atoms of one dimer (bare Si and bare Si)", "note": "Its own record lists a doubt.", "r²SCAN+rVV10": -0.54, "HSE06-D3(BJ)": -0.7, "rev-vdW-DF2": -0.56, "RPBE": 0.21, "ωB97M-V on a cluster": -0.62}, {"member": "(110), at two bonded surface atoms (bare Si and bare Si)", "note": "Its own record lists a doubt.", "r²SCAN+rVV10": -0.58, "CCSD(T) on a cluster": -0.55, "HSE06-D3(BJ)": -0.7, "rev-vdW-DF2": -0.55, "RPBE": 0.14, "ωB97M-V on a cluster": -0.62}], "agreement": {"margin": 0.03, "all methods but RPBE and ωB97M-V on a cluster and CCSD(T) on a cluster": {"on_each_member's_sign": {"agree": 2, "disagree": 0}, "on_each_pair's_order": {"agree": 0, "disagree": 0, "too_close_to_tell": 1}}, "all methods": {"on_each_member's_sign": {"agree": 0, "disagree": 2}, "on_each_pair's_order": {"agree": 0, "disagree": 0, "too_close_to_tell": 1}}, "HSE06-D3(BJ) against r²SCAN+rVV10": {"on_each_member's_sign": {"agree": 2, "disagree": 0}, "on_each_pair's_order": {"agree": 0, "disagree": 0, "too_close_to_tell": 1}, "mean_difference": -0.14, "mean_absolute_difference_as_percent_of_the_mean_size": 25.0, "mean_absolute_difference_in_changes_between_members_as_percent_of_their_mean_size": 100.0}, "rev-vdW-DF2 against r²SCAN+rVV10": {"on_each_member's_sign": {"agree": 2, "disagree": 0}, "on_each_pair's_order": {"agree": 0, "disagree": 0, "too_close_to_tell": 1}, "mean_difference": 0.005, "mean_absolute_difference_as_percent_of_the_mean_size": 4.5, "mean_absolute_difference_in_changes_between_members_as_percent_of_their_mean_size": 125.0}, "RPBE against r²SCAN+rVV10": {"on_each_member's_sign": {"agree": 0, "disagree": 2}, "on_each_pair's_order": {"agree": 1, "disagree": 0}, "mean_difference": 0.735, "mean_absolute_difference_as_percent_of_the_mean_size": 131.2, "mean_absolute_difference_in_changes_between_members_as_percent_of_their_mean_size": 75.0}, "ωB97M-V on a cluster against r²SCAN+rVV10": {"on_each_member's_sign": {"agree": 2, "disagree": 0}, "on_each_pair's_order": {"agree": 0, "disagree": 0, "too_close_to_tell": 1}, "mean_difference": -0.06, "mean_absolute_difference_as_percent_of_the_mean_size": 10.7, "mean_absolute_difference_in_changes_between_members_as_percent_of_their_mean_size": 100.0}}}, {"quantity": "the reaction energy, in eV", "methods_and_checks": ["Plane-wave PAW DFT on slabs in VASP 6.6.1, with no zero-point terms. A learned potential proposed the structures, r²SCAN+rVV10 converged them, and any other method is a single point on those. This sort of step missed our check against measurements. Against 3 measured activation energies of hydrides' and HCl's sticking on Si(001) and Ge(001), with zero-point terms added and the lowest of our mechanisms for each, r²SCAN+rVV10 was off by 0.33 eV on average (98% of their mean size), and too low in each. On the same structures the error was 0.26 eV (77%) in HSE06-D3(BJ), 0.21 eV (62%) in rev-vdW-DF2, 0.19 eV (57%) in RPBE. An apparent activation energy of sticking is only a rough measure of the saddle's energy from the gas. These checks, and any counts of repeated searches, are from calculations in our DFT code, another code. On our DFT code's structures for 81 cases, VASP's barriers and energies differed from that code's by a mean 0.016 eV in r²SCAN+rVV10 (1.4% of their mean size), by 0.009 eV or less in HSE06-D3(BJ) and RPBE (under 1%), and by 0.031 eV in rev-vdW-DF2 (3%). In the 38 quickest of 64 cases that were repeated whole, r²SCAN+rVV10's values differed by a median 0.013 eV (1%). But three of those searches ended with another path or site, and had values up to fourfold, or 1.5 eV, apart. RPBE has no dispersion term, so can put a state that dispersion binds, as it does a large adsorbed molecule, far too high. The methods' agreement is therefore also counted without it. A value “on a cluster” is a hybrid's on the slab, corrected to the named method on a cluster that is cut from it, and so isn't independent of that hybrid's."], "members": [{"member": "(001)-2×1, at the two atoms of one dimer (bare Si and bare Si)", "note": "Its own record lists a doubt.", "r²SCAN+rVV10": -2.71, "HSE06-D3(BJ)": -2.91, "rev-vdW-DF2": -2.53, "RPBE": -1.88, "ωB97M-V on a cluster": -2.8}, {"member": "(110), at two bonded surface atoms (bare Si and bare Si)", "note": "Its own record lists a doubt.", "r²SCAN+rVV10": -2.59, "CCSD(T) on a cluster": -2.69, "HSE06-D3(BJ)": -2.77, "rev-vdW-DF2": -2.38, "RPBE": -1.5, "ωB97M-V on a cluster": -2.67}], "agreement": {"margin": 0.03, "all methods but RPBE and ωB97M-V on a cluster and CCSD(T) on a cluster": {"on_each_member's_sign": {"agree": 2, "disagree": 0}, "on_each_pair's_order": {"agree": 1, "disagree": 0}}, "all methods": {"on_each_member's_sign": {"agree": 2, "disagree": 0}, "on_each_pair's_order": {"agree": 1, "disagree": 0}}, "HSE06-D3(BJ) against r²SCAN+rVV10": {"on_each_member's_sign": {"agree": 2, "disagree": 0}, "on_each_pair's_order": {"agree": 1, "disagree": 0}, "mean_difference": -0.19, "mean_absolute_difference_as_percent_of_the_mean_size": 7.2, "mean_absolute_difference_in_changes_between_members_as_percent_of_their_mean_size": 16.7}, "rev-vdW-DF2 against r²SCAN+rVV10": {"on_each_member's_sign": {"agree": 2, "disagree": 0}, "on_each_pair's_order": {"agree": 1, "disagree": 0}, "mean_difference": 0.195, "mean_absolute_difference_as_percent_of_the_mean_size": 7.4, "mean_absolute_difference_in_changes_between_members_as_percent_of_their_mean_size": 25.0}, "RPBE against r²SCAN+rVV10": {"on_each_member's_sign": {"agree": 2, "disagree": 0}, "on_each_pair's_order": {"agree": 1, "disagree": 0}, "mean_difference": 0.96, "mean_absolute_difference_as_percent_of_the_mean_size": 36.2, "mean_absolute_difference_in_changes_between_members_as_percent_of_their_mean_size": 216.7}, "ωB97M-V on a cluster against r²SCAN+rVV10": {"on_each_member's_sign": {"agree": 2, "disagree": 0}, "on_each_pair's_order": {"agree": 1, "disagree": 0}, "mean_difference": -0.085, "mean_absolute_difference_as_percent_of_the_mean_size": 3.2, "mean_absolute_difference_in_changes_between_members_as_percent_of_their_mean_size": 8.3}}}]}